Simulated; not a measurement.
{"formula": "Na3MgCo2O6", "space_group": "C2", "property": "effective masses", "method": {"name": "r²SCAN+U without spin–orbit coupling or phonons, as the bare bands' conductivity masses, averaged over each edge's carriers at 300 K", "program": "The DFT code and BoltzTraP2 26.3.1"}, "notes": ["A carrier's mass is the harmonic mean over directions.", "The distance to the next band is the least at one k-point, among the states within 0.1 eV of the edge.", "The masses are averaged over magnetic domains.", "The moments are held in their order, which a real crystal may have lost at 300 K. Another order, even of nearly the same energy, can halve or double a heavy mass.", "These masses can depend strongly on the U, and with the same U two codes differed by a quarter in one of our tests. Real carriers in such a crystal may hop as small polarons, which are left out.", "The remaining notes are on the crystal's structure and ground state.", "The crystal's structure is within 0.1 Å of space group C2/m.", "In our tests on oxides, the gap in r²SCAN with a U missed measured ones by 0.5 eV on average, and was about as often too wide as too narrow.", "r²SCAN+U can choose the wrong magnetic order, or give one to a crystal that really has none.", "With a U, an order of the d orbitals can distort a crystal far more than it really does."], "caution": "Some of these results are doubtful; see the notes after them.", "structure": {"cell": {"a": 5.063, "b": 8.778, "c": 5.508, "beta": 107.92}, "sites": [["Na", "2a", 0, 0, 0], ["Na", "2a", 0, 0.3292, 0], ["Na", "2a", 0, 0.6665, 0], ["Mg", "2b", 0, 0.1651, 0.5], ["Co", "2b", 0, 0.4984, 0.5], ["Co", "2b", 0, 0.832, 0.5], ["O", "4c", 0.2144, 0.6625, 0.6951], ["O", "4c", 0.2367, 0.3419, 0.6944], ["O", "4c", 0.2448, 0.9908, 0.6942]], "relaxed_in": "r²SCAN+U (U = 2.3 eV on Co)", "starting_structure": "a guess, made by putting other elements into another crystal's structure, and relaxing or resizing it with learned potentials"}, "values": {"electron_mass_mₑ": 6.6, "electron_masses_by_direction_mₑ": {"at 2° from [101]": 3.3, "along b": 9.7, "at 7° from [10−1]": 20}, "electron_density_of_states_mass_mₑ": 7.2, "effective_density_of_conduction_states_at_300_K_per_cm3": 4.8e+20, "distance_to_the_next_conduction_band_of_its_spin_eV": 0.03, "hole_mass_mₑ": 4.8, "hole_masses_by_direction_mₑ": {"along b": 3.4, "along a": 3.4, "normal to the ab plane": 29}, "hole_density_of_states_mass_mₑ": 7.0, "effective_density_of_valence_states_at_300_K_per_cm3": 4.6e+20, "distance_to_the_next_valence_band_of_its_spin_eV": 0.03}, "ground_state": {"method": "r²SCAN+U", "program": "dft", "energy_above_hull_meV_per_atom": 0, "magnetic_order": "antiferromagnetic"}, "notes_on_the_results": {"notes": ["The gap of these bands, 1.73 eV, is well under HSE06's, 2.94, but HSE06 can overstate the gaps of such compounds, so either may be the nearer.", "The magnetic cell is twice as large as the crystal's primitive cell. That folds the bands, so the next band can be the same one, brought from another wavevector.", "The remaining notes are on the crystal's structure and ground state.", "The crystal's relaxation began in space group C2/m with 12 atoms in the primitive cell, and didn't keep that symmetry."], "on_the_method": {"known_error": "We have no test on magnets or on bands as narrow as its electrons' and holes', whose masses depend strongly on the functional and the U, and whose real carriers often hop as small polarons."}}, "run_times": {"this_property": ["r²SCAN+U single point with band energies, 4 runs (24 atoms, 192 k-points, spin-polarised): from 73 s (bands at 300 k-points) to 5.7 min (bands at 320 k-points) on 16 vCPUs, summing to 13 min.", "BoltzTraP2, band interpolation and Boltzmann transport (24 atoms, 16 bands, 378 irreducible k-points): 8 s on 4 vCPUs (AMD EPYC).", "Together these used 3.4 vCPU-hours."]}}